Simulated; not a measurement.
{"formula": "RbPbInBr6", "space_group": "P-31c", "property": "orbital make-up of the electronic states", "method": {"name": "r²SCAN+rVV10, with Löwdin's projections of the states", "program": "our DFT code", "known_error": "In our tests on 61 crystals, our DFT code and VASP agreed within 0.05 eV on a centre and 1 point on a share nine times in ten, but another choice of orbitals often changes a share by 10 to 60% of itself, and typically moves a centre by 0.1 eV, or by 0.3 for an early metal's d and 0.7 for a metal's p."}, "notes": ["Our DFT code projects the states on free atoms' orbitals, made orthogonal by Löwdin's method, and our own script averages over energy, so counts and shares are approximate.", "A shell's centre is the mean energy of the middle 80% of its filled states, over all its element's atoms, and its marks are the means around their 10% and 90% points. Its count includes its share of the bonds, so a formally empty shell has one too.", "Energies are from the valence-band top, and states are counted down to −17 eV. A shell may have gaps between its marks, so its centre is a mean and needn't be a level. Weight in a distant band can pull a mark far out, and the centre too.", "The shares of the highest filled and the lowest empty state are means over any states that are degenerate with them. Those within 0.3 eV can differ, since a flatter band nearby can outweigh that state.", "The rest of the states lies in shells that aren't named, such as most elements' outer s, or in no orbital, as between the atoms. Most metals' empty p shells aren't projected on, so their neighbours' counts and shares take in part of that weight.", "These states are calculated without spin–orbit coupling, which would split Br 4p, In 5p, Pb 6p and Rb 4p.", "The remaining notes are on the crystal's structure and ground state.", "Without spin–orbit coupling, the gap in r²SCAN+rVV10 of a halide of Tl or Pb is typically about 10% too narrow."], "values": {"filled_shells": {"Rb 4p": {"electrons_per_atom": 6.0, "centre_eV": -9.25, "lower_mark_eV": -9.3, "upper_mark_eV": -9.2}, "Pb 6s": {"electrons_per_atom": 2.0, "centre_eV": -6.08, "lower_mark_eV": -7.1, "upper_mark_eV": -0.1}, "Pb 6p": {"electrons_per_atom": 1.3, "centre_eV": null, "lower_mark_eV": null, "upper_mark_eV": -1.4}, "In 5s": {"electrons_per_atom": 0.9, "centre_eV": -5.67, "lower_mark_eV": -13.7, "upper_mark_eV": -4.8}, "In 5p": {"electrons_per_atom": 1.5, "centre_eV": null, "lower_mark_eV": null, "upper_mark_eV": -2.3}, "Br 4p": {"electrons_per_atom": 5.4, "centre_eV": -1.39, "lower_mark_eV": -3.2, "upper_mark_eV": -0.5}}, "shares_within_0.3_eV_of_the_valence_band_top_percent": {"Br 4p": 83, "Pb 6s": 16, "the rest": 1}, "shares_within_0.3_eV_of_the_conduction_band_bottom_percent": {"In 5s": 49, "Br 4p": 41, "Pb 6p": 1, "the rest": 10}, "shares_of_the_highest_filled_state_percent": {"Br 4p": 83, "Pb 6s": 16, "the rest": 1}, "shares_of_the_lowest_empty_state_percent": {"In 5s": 45, "Br 4p": 36, "Pb 6s": 1, "the rest": 18}}, "structure": {"cell": {"a": 7.503, "c": 13.811}, "sites": [["Rb", "2b", 0, 0, 0], ["Pb", "2c", "1/3", "2/3", 0.25], ["In", "2d", "2/3", "1/3", 0.25], ["Br", "12i", 0.0336, 0.3894, 0.6343]], "relaxed_in": "r²SCAN+rVV10", "starting_structure": "a calculated one from the Alexandria database"}, "ground_state": {"method": "r²SCAN+rVV10", "program": "our DFT code", "energy_above_hull_meV_per_atom": 45, "magnetic_order": "none"}, "notes_on_the_results": {"notes": ["Part of Pb 6p lies far down, among the s bands, which pull its lower mark down to −13.2 eV, and can pull its centre too, which comes out at −3.24 eV, so neither is given as a value.", "Part of In 5p lies far down, among the s bands, which pull its lower mark down to −13.8 eV, and can pull its centre too, which comes out at −6.41 eV, so neither is given as a value.", "The highest energy at which Rb 4p holds most of the states is −9.23 eV, and the next band begins 2.30 eV above that."]}, "run_times": {"this_property": ["Our DFT code, r²SCAN+rVV10 single point with density of states (18 atoms, 48 k-points, 324-point k-mesh for the density of states): 43 s on 16 vCPUs (Intel Xeon)."]}}